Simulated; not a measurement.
{"formula": "La(H2PO2)3·H2O", "space_group": "P-1", "property": "orbital make-up of the electronic states", "method": {"name": "r²SCAN+rVV10, with Löwdin's projections of the states", "program": "our DFT code", "known_error": "In our tests on 61 crystals, our DFT code and VASP agreed within 0.05 eV on a centre and 1 point on a share nine times in ten, but another choice of orbitals often changes a share by 10 to 60% of itself, and typically moves a centre by 0.1 eV, or by 0.3 for an early metal's d and 0.7 for a metal's p."}, "notes": ["Our DFT code projects the states on free atoms' orbitals, made orthogonal by Löwdin's method, and our own script averages over energy, so counts and shares are approximate.", "A shell's centre is the mean energy of the middle 80% of its filled states, over all its element's atoms, and its marks are the means around their 10% and 90% points. Its count includes its share of the bonds, so a formally empty shell has one too.", "What a shell has below the lowest energy that is counted, as in the 2s bands of N, O and F, is left out, so its count can be short.", "Energies are from the valence-band top, and states are counted down to −12 eV. A shell may have gaps between its marks, so its centre is a mean and needn't be a level. Weight in a distant band can pull a mark far out, and the centre too.", "The shares of the highest filled and the lowest empty state are means over any states that are degenerate with them. Those within 0.3 eV can differ, since a flatter band nearby can outweigh that state.", "The rest of the states lies in shells that aren't named, such as most elements' outer s, or in no orbital, as between the atoms. Most metals' empty p shells aren't projected on, so their neighbours' counts and shares take in part of that weight.", "The d shell of La is wide enough to take in part of the neighbours' states, so its weight in the filled states can be too high.", "The f shell of La is empty in the free atom, so its count is mixed in from other states, and its weight in the filled states depends much on the projection.", "r²SCAN puts the empty f levels of La too low, so their share of the lowest empty states can be too high.", "The remaining notes are on the crystal's structure and ground state.", "The gap in r²SCAN+rVV10 is typically 20 to 30% too narrow, by our tests."], "values": {"filled_shells": {"La 5d": {"electrons_per_atom": 1.1, "centre_eV": -3.21, "lower_mark_eV": -5.9, "upper_mark_eV": -1.1}, "La 4f": {"electrons_per_atom": 0.2, "centre_eV": -2.12, "lower_mark_eV": -4.9, "upper_mark_eV": -0.5}, "H 1s": {"electrons_per_atom": 0.9, "centre_eV": -4.16, "lower_mark_eV": -8.6, "upper_mark_eV": -0.3}, "P 3p": {"electrons_per_atom": 1.9, "centre_eV": -4.79, "lower_mark_eV": -7.5, "upper_mark_eV": -3.2}, "O 2p": {"electrons_per_atom": 4.9, "centre_eV": -2.24, "lower_mark_eV": -5.4, "upper_mark_eV": -0.5}}, "shares_within_0.3_eV_of_the_valence_band_top_percent": {"O 2p": 67, "H 1s": 27, "P 3p": 1, "the rest": 3}, "shares_within_0.3_eV_of_the_conduction_band_bottom_percent": {"La 4f": 89, "P 3p": 3, "H 1s": 2, "La 5d": 1, "O 2p": 1, "the rest": 4}, "shares_of_the_highest_filled_state_percent": {"O 2p": 67, "H 1s": 28, "P 3p": 1, "the rest": 3}, "shares_of_the_lowest_empty_state_percent": {"La 4f": 28, "P 3p": 17, "La 5d": 9, "H 1s": 7, "O 2p": 5, "the rest": 34}}, "structure": {"cell": {"a": 7.145, "b": 7.957, "c": 8.731, "alpha": 109.88, "beta": 98.14, "gamma": 105.62}, "sites": [["La", "2i", 0.1554, 0.3156, 0.3743], ["H", "2i", 0.0575, 0.354, 0.8759], ["H", "2i", 0.1758, 0.9964, 0.5497], ["H", "2i", 0.1905, 0.792, 0.4672], ["H", "2i", 0.2276, 0.1691, 0.9146], ["H", "2i", 0.3537, 0.6525, 0.9204], ["H", "2i", 0.3702, 0.8848, 0.8314], ["H", "2i", 0.4486, 0.5672, 0.1255], ["H", "2i", 0.4529, 0.8622, 0.2522], ["P", "2i", 0.0345, 0.187, 0.9064], ["P", "2i", 0.3509, 0.6914, 0.7744], ["P", "2i", 0.4668, 0.7039, 0.2859], ["O", "2i", -0.0075, 0.221, 0.0774], ["O", "2i", 0.1353, 0.8692, 0.5502], ["O", "2i", 0.1167, 0.9783, 0.2432], ["O", "2i", 0.1485, 0.5703, 0.6482], ["O", "2i", 0.2865, 0.6322, 0.3477], ["O", "2i", 0.3252, 0.2419, 0.6037], ["O", "2i", 0.4712, 0.3391, 0.291]], "relaxed_in": "r²SCAN+rVV10", "starting_structure": "a calculated one from the Materials Project"}, "ground_state": {"method": "r²SCAN+rVV10", "program": "our DFT code", "energy_above_hull_meV_per_atom": 54, "magnetic_order": "none"}, "run_times": {"this_property": ["Our DFT code, r²SCAN+rVV10 single point with density of states (38 atoms, 4×4×4 k-mesh, 504-point k-mesh for the density of states): 1.9 min on 16 vCPUs (AMD EPYC)."]}}